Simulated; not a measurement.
{"formula": "Ba3SrPa2O9", "space_group": "C2", "property": "relaxed structure and formation energy", "method": {"name": "r²SCAN", "program": "dft", "known_error": "On compounds of Pa to Cm in our tests, with or without rVV10, it missed over 50 measured formation enthalpies by 0.07 to 0.08 eV per atom and 147 volumes by 2.2% on average. Its competing phases and elements may have used any of our builds. Put on one zero, their energies agreed within 0.13 meV per atom in nine of ten, but about one magnetic run in fifty ended in another state."}, "notes": ["The values with spin–orbit coupling rest on a further run, with no atom moved. All the others leave it out. With Pa to Cm we haven't tested the coupling's effect on the formation energy against measurement, and it can differ much between functionals and between programs.", "The hull is built from a list of measured and predicted phases of these elements, in the same method. Most of those were relaxed by a learned potential and then loosely by DFT, which in a few left the potential's cell as it was.", "In our tests the cohesive energies of Th to Cm missed by up to 1 eV per atom.", "A label such as Ba1 counts that element's sites, in the structure's order.", "The formation energy is relative to bcc Ba, fcc Sr (ferromagnetic in r²SCAN, unlike the real metal; the moments lower that metal by about 8 meV per Sr atom), tetragonal Pa and O₂ molecules.", "Few compounds of Pa have been made, so a missing competing phase is likelier than usual.", "Protactinium has no stable isotope, so this crystal is radioactive.", "Where empty 5f levels set the gap, that in r²SCAN can be far narrower than a hybrid functional's, and we haven't tested it against measurement.", "With spin–orbit coupling a gap in r²SCAN is usually too narrow, so it needn't be nearer the real one than the gap without."], "values": {"formation_energy_eV_per_atom": -3.512, "energy_above_hull_meV_per_atom": 0, "cohesive_energy_eV_per_atom": 6.59, "band_gap_eV": 3.68, "gap_is_direct": false, "least_direct_gap_eV": 3.73, "density_g_per_cm3": 6.95, "volume_Å3_per_atom": 17.62, "magnetic_order": "none", "formation_energy_with_spin_orbit_eV_per_atom": -3.527, "band_gap_with_spin_orbit_eV": 3.3, "least_direct_gap_with_spin_orbit_eV": 3.36, "dimensions_of_bonding": 3, "is_polar": true, "nearest_neighbours_Å": {"Pa–O": 2.1, "Sr–O": 2.47, "Ba–O": 2.65}, "neighbours": {"Ba1": "12 O (7 at 2.72 to 2.98 and 5 at 3.47 to 3.60 Å)", "Ba2": "9 O (5 at 2.65 to 2.86 and 4 at 3.21 to 3.50 Å) [2 more O at 3.62 to 3.65 Å]", "Sr": "6 O (4 at 2.47 and 2 at 2.48 Å)", "Pa": "6 O at 2.10 to 2.29 Å [PaO₆ octahedron, angles 85 to 95°]", "O1": "2 Pa at 2.29 Å (154° apart) and 3 Ba (1 at 2.72 and 2 at 3.21 Å)", "O2": "1 Pa at 2.14 Å, 1 Sr at 2.48 Å and 4 Ba at 2.83 to 3.43 Å", "O3": "1 Pa at 2.12 Å, 1 Sr at 2.47 Å and 4 Ba (2 at 2.77 to 2.80 and 2 at 3.50 to 3.60 Å)", "O4": "1 Pa at 2.10 Å, 1 Sr at 2.47 Å and 2 Ba at 2.65 and 2.83 Å", "O5": "2 Pa at 2.24 and 2.26 Å (156° apart) and 3 Ba (1 at 2.79, 1 at 2.86 and 1 at 3.47 Å)"}, "shortest_distances_of_other_pairs_Å": {"Ba–Sr": 3.75, "Ba–Pa": 3.76}, "lowest_mixture_of_other_formulas": [{"formula": "Ba4Pa2O9", "space_group": "P2_1/c", "share_of_atoms": 0.75, "formation_energy_eV_per_atom": -3.489, "structure_is_by_analogy": true}, {"formula": "Sr4Pa2O9", "space_group": "P2_1/c", "share_of_atoms": 0.25, "formation_energy_eV_per_atom": -3.536, "structure_is_by_analogy": true}], "energy_above_that_mixture_meV_per_atom": -11}, "structure": {"cell": {"a": 10.737, "b": 6.327, "c": 7.782, "beta": 90.78}, "sites": [["Ba", "2a", 0, 0, 0], ["Ba", "4c", 0.1583, 0.4833, 0.66], ["Sr", "2b", 0, 0.9749, 0.5], ["Pa", "4c", 0.1722, 0.4894, 0.1631], ["O", "2a", 0, 0.5695, 0], ["O", "4c", 0.0689, 0.2618, 0.3052], ["O", "4c", 0.1371, 0.7173, 0.356], ["O", "4c", 0.1576, 0.8947, 0.7241], ["O", "4c", 0.2145, 0.2449, 0.9633]], "relaxed_in": "r²SCAN", "before_relaxation": {"source": "a guess, made by putting other elements into another crystal's structure, and relaxing or resizing it with learned potentials", "space_group": "P1", "cell": {"a": 6.28, "b": 6.306, "c": 7.774, "alpha": 89.94, "beta": 89.76, "gamma": 60.19}, "sites": [["Ba", "1a", 0, 0, 0], ["Ba", "1a", 0.3028, 0.3349, 0.3312], ["Ba", "1a", 0.637, 0.6536, 0.6446], ["Sr", "1a", 0.0022, 0.9871, 0.4914], ["Pa", "1a", 0.3307, 0.3266, 0.8266], ["Pa", "1a", 0.6655, 0.6625, 0.1468], ["O", "1a", 0.2275, 0.5957, 0.6347], ["O", "1a", 0.2527, 0.1156, 0.6561], ["O", "1a", 0.4087, 0.8003, 0.3438], ["O", "1a", 0.4219, 0.5463, 0.0097], ["O", "1a", 0.446, 0.0358, 0.0248], ["O", "1a", 0.6978, 0.1693, 0.7281], ["O", "1a", 0.8743, 0.3196, 0.2788], ["O", "1a", 0.8945, 0.7764, 0.27], ["O", "1a", 0.936, 0.5146, 0.9298]]}}, "notes_on_the_results": {"notes": ["DFT reaches this structure both by itself and after a learned potential has taken the relaxation's first steps. No distortion of lower symmetry was looked for, except any that an order of spins or orbitals brings, so the crystal may be unstable against one.", "The crystal's relaxation began in space group P1 with 15 atoms in the primitive cell, and ended within 0.03 Å of the higher symmetry of space group C2.", "Through its 12 O, Ba1 shares faces with 6 Ba, 2 Sr and 6 Pa, and corners with 10 Ba. Through its 9 O, Ba2 shares faces with 4 Ba, 1 Sr and 1 Pa, edges with 2 Ba, 2 Sr and 4 Pa, and corners with 7 Ba. Through its 6 O, Sr shares faces with 4 Ba, edges with 4 Ba, and corners with 6 Pa. Through its 6 O, Pa shares faces with 4 Ba, edges with 4 Ba, and corners with 3 Sr and 3 Pa (Pa–O–Pa 154 to 156°).", "Another structure of this formula, one built by analogy with a form of Ba₃SrTa₂O₉, in space group P1, lies 9 meV per atom above the crystal.", "No moments survive from a start with parallel spins.", "The band gap is indirect, from a point near k = (0.97, 0.18, 0.02) to the zone-boundary point k = (0.5, 0.5, −0.5). The least direct gap lies at a point near k = (0.6, 0, 0.47). Here k is in the reciprocal axes of the conventional cell."]}, "run_times": {"relaxation_and_ground_state": ["The learned potential PET-MAD, first guess at the structure, which DFT may not use (15 atoms): 20 s on 4 vCPUs (AMD EPYC).", "r²SCAN single point, 2 runs (15 atoms, 48 k-points, spin-polarised): 25 to 31 s each on 16 vCPUs (Intel Xeon).", "r²SCAN single point (15 atoms, 32 k-points): 31 s on 4 vCPUs (Intel Xeon).", "r²SCAN relaxation, 3 runs (15 atoms): from 10 s (32 k-points, 7 steps) to 28 s (48 k-points, 7 steps) on 16 vCPUs, summing to 52 s.", "r²SCAN single point with band energies, 2 runs (15 atoms, 48 k-points): 11 s (bands at 74 k-points) and 17 s (bands at 145 k-points) on 16 vCPUs (AMD EPYC).", "r²SCAN single point with band energies (15 atoms, 48 k-points, bands at 15 k-points): 55 s on 4 vCPUs (Intel Xeon).", "r²SCAN+SOC single point with band energies, 2 runs (15 atoms, 32 k-points): 15 s (bands at 13 k-points) and 23 s (with a search for the band edges over many further k-points) on 16 vCPUs (AMD EPYC).", "Together these used 53 vCPU-minutes."]}}